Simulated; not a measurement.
{"formula": "Nb2FeIn", "space_group": "P4/mmm", "property": "magnetic ordering temperature, exchange couplings and magnons", "method": {"name": "r²SCAN linear response, with a classical Monte Carlo", "program": "The DFT code and UppASD 6.0.2"}, "notes": ["The spins are turned slightly, with all the electrons free to relax, and the energy is mapped on E = −Σ J e·e over pairs of unit vectors, so a positive J favours parallel spins.", "The model leaves out anisotropy, which can hold a collinear order against a small gain.", "The Curie–Weiss temperature is much rougher than an ordering temperature, and can have the wrong sign where couplings compete.", "A coupling's neighbours are the number of such pairs that an atom of its first site has, on average.", "The remaining notes are on the crystal's structure and ground state.", "r²SCAN puts the magnetic metals Cr, Fe and Co too low in energy beside many of their compounds, so one that has been made can seem unstable, most of all where that element is among its competing phases.", "r²SCAN can give a metal moments that are too large, or that the real one lacks, and can choose the wrong order."], "caution": "Some of these results are doubtful; see the notes after them.", "values": {"neel_temperature_K": null, "mean_field_temperature_K": null, "curie_weiss_temperature_K": -166, "model_keeps_the_order": false, "magnon_bandwidth_meV": null, "mean_spins_with_what_they_induce_μB": {"Fe": 1.56}, "chief_couplings": [{"pair": "Fe–Fe", "distance_Å": 2.96, "neighbours": 2, "spins": "opposed", "J_meV": -23.0}, {"pair": "Fe–Fe", "distance_Å": 2.96, "neighbours": 2, "spins": "parallel", "J_meV": -8.2}, {"pair": "Fe–Fe", "distance_Å": 4.19, "neighbours": 4, "spins": "opposed", "J_meV": -11.2}, {"pair": "Fe–Fe", "distance_Å": 5.92, "neighbours": 2, "spins": "parallel", "J_meV": 15.4}, {"pair": "Fe–Fe", "distance_Å": 5.92, "neighbours": 2, "spins": "parallel", "J_meV": 9.4}, {"pair": "Fe–Fe", "distance_Å": 6.62, "neighbours": 4, "spins": "parallel", "J_meV": 0.9}, {"pair": "Fe–Fe", "distance_Å": 6.62, "neighbours": 4, "spins": "opposed", "J_meV": 0.2}, {"pair": "Fe–Fe", "distance_Å": 7.8, "neighbours": 2, "spins": "parallel", "J_meV": 1.6}, {"pair": "Fe–Fe", "distance_Å": 8.34, "neighbours": 4, "spins": "parallel", "J_meV": 1.6}, {"pair": "Fe–Fe", "distance_Å": 8.34, "neighbours": 4, "spins": "opposed", "J_meV": 0.6}, {"pair": "Fe–Fe", "distance_Å": 9.36, "neighbours": 8, "spins": "opposed", "J_meV": -0.7}]}, "structure": {"cell": {"a": 2.96, "c": 7.802}, "sites": [["Nb", "2g", 0, 0, 0.2061], ["Fe", "1c", 0.5, 0.5, 0], ["In", "1d", 0.5, 0.5, 0.5]], "relaxed_in": "r²SCAN", "starting_structure": "a calculated one from the Alexandria database"}, "ground_state": {"method": "r²SCAN", "program": "dft", "energy_above_hull_meV_per_atom": 71, "magnetic_order": "antiferromagnetic"}, "notes_on_the_results": {"notes": ["In this calculation it is a metal.", "All of one atom's couplings add up to: Fe +139 meV. In such a sum each counts as positive where it favours this order. The model fades them out between 12 and 24 Å, and each sum is of the faded ones, though the chief couplings are given whole. Pairs that the crystal's symmetry relates have different couplings in this order, which no Heisenberg model on a rigid lattice would give. One cause may be that the order strains the cell, so that the pairs' lengths differ from those listed by up to 0.05 Å. The couplings are therefore averaged for all but the magnons, and then add up to: Fe +99.2 meV. In the model, parallel spins lie 71 meV per spin above this order, with the structure held.", "Cooled in UppASD, the model ends in another collinear order, 0.62 meV per spin below this order. That gain is 1.2% of the cooled state's energy. In that state the Fe–Fe pairs at 8.34 Å that are opposed in this order have a mean cosine of +0.99, and the Fe–Fe pairs at 8.34 Å that are parallel in this order have a mean cosine of −0.99.", "In a classical Monte Carlo (UppASD) the cooled state orders at 250 K, against 389 K in mean field. Since that state isn't the collinear order that was calculated, neither of its temperatures is given as a value. Couplings from small turns may not hold so far from the calculated order, so they suggest only that turning some spins would lower it. In one direction its order has next to no stiffness, since its layers or chains are hardly coupled or since couplings cancel, and a lone layer or chain of such spins never quite orders. So the Monte Carlo's figure is only an estimate: the temperature at which the order spreads across the finite sample that was simulated, or across one of its layers. Whether and where the real crystal orders would depend on its anisotropy and on quantum fluctuations, which are left out.", "The response is on a k-mesh of 850 points, with a smearing of 0.1 eV.", "A metal's distant couplings converge slowly. In our test on 142 metals of up to 16 atoms, by the force theorem, a k-mesh 1.5 times as fine, with the couplings faded out by 36 Å, changed the mean-field temperature by a median 1%. It changed those stiffnesses and magnon speeds that we would give as values by a median 3%, and one in ten by over 14%, and it reversed the order's stability against small turns in 9 of the metals.", "The remaining notes are on the crystal's structure and ground state.", "In its magnetic order, a distortion strains the crystal by up to 0.7%, which is averaged out in the structure that is given."]}, "run_times": {"this_property": ["r²SCAN single point (8 atoms, 120 k-points, spin-polarised, light settings): 22 s on 4 vCPUs (Intel Xeon).", "r²SCAN single point with exchange couplings (8 atoms, 850 k-points, spin-polarised): 8.1 min on 8 vCPUs (Intel Xeon).", "UppASD, classical Heisenberg Monte Carlo temperature scan with the model's ground state and spin waves (2 spins and 838 couplings per cell, supercells of some thousands of spins): 14 min on 2 vCPUs (AMD EPYC).", "Together these used 94 vCPU-minutes."]}}